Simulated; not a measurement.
{"formula": "C12H12N10O10S2Zn", "space_group": "P-1", "property": "dielectric response", "method": {"name": "r²SCAN perturbation theory for the field, and r²SCAN+rVV10 finite displacements for the vibrations, at 0 K", "program": "dft"}, "notes": ["Harmonic stretches of bonds to H lie several per cent above the real ones.", "Any group that turns in the real crystal, and would add to the static permittivity, is held here in one orientation.", "The indices and the reflectance, at normal incidence, hold well below the gap and above the vibrations, and the polarisability is by Clausius and Mossotti's relation. A single permittivity is a mean over directions, and the single index and the reflectance follow from the mean electronic permittivity. The principal indices are listed lowest first, and the birefringence is their spread.", "Tensors have x along a and y in the plane of a and b, and a Born tensor is that of the atom at its site's listed position, with a row for each direction of the field. An element's sites are numbered in the structure's order.", "The listed frequencies are harmonic, at Γ and transverse, with each degenerate set given once. Stability away from Γ wasn't calculated.", "The remaining notes are on the crystal's structure and ground state.", "The gap in r²SCAN+rVV10 is typically 20 to 30% too narrow, by our tests."], "values": {"static_permittivity": 4.04, "electronic_permittivity": 2.65, "ionic_permittivity": 1.4, "refractive_index": 1.63, "principal_refractive_indices": [1.542, 1.64, 1.695], "birefringence": 0.153, "reflectance_below_the_gap": 0.057, "electronic_polarisability_Å3_per_formula_unit": 42.2, "static_permittivity_tensor": [[3.51, 0.32, 0.1], [0.32, 4.66, -0.12], [0.1, -0.12, 3.97]], "electronic_permittivity_tensor": [[2.43, 0.05, 0.11], [0.05, 2.79, -0.11], [0.11, -0.11, 2.72]], "born_charges_e": [{"site": "Zn", "mean": 2.55, "tensor": [[2.32, 0.08, -0.42], [0.2, 2.71, 0.23], [0.23, -0.1, 2.63]]}, {"site": "C1", "mean": -0.03, "tensor": [[0, 0.02, -0.02], [-0.14, -0.17, -0.1], [0.19, -0.02, 0.09]]}, {"site": "C2", "mean": 0.02, "tensor": [[0.31, -0.02, 0.3], [0.45, -0.13, 0.27], [-0.13, 0.02, -0.12]]}, {"site": "C3", "mean": 0.02, "tensor": [[-0.05, -0.06, -0.06], [-0.01, -0.08, 0.01], [0.13, -0.16, 0.19]]}, {"site": "C4", "mean": 0.41, "tensor": [[0.28, -0.2, -0.19], [-0.36, 0.87, 0.68], [-0.13, 0.38, 0.08]]}, {"site": "C5", "mean": 0.43, "tensor": [[0.42, 0.41, -0.51], [0.44, 0.68, -0.59], [-0.32, -0.33, 0.19]]}, {"site": "C6", "mean": 0.01, "tensor": [[-0.04, -0.15, 0.17], [-0.35, 0.25, -0.6], [-0.03, -0.01, -0.17]]}, {"site": "O1", "mean": -1.23, "tensor": [[-1.08, -0.32, -0.66], [-0.23, -0.95, -0.4], [-0.71, -0.42, -1.67]]}, {"site": "O2", "mean": -1.01, "tensor": [[-0.48, -0.36, -0.16], [-0.23, -1.77, 0.05], [-0.13, 0.08, -0.78]]}, {"site": "O3", "mean": -1.12, "tensor": [[-0.6, 0.04, -0.36], [0.05, -1.1, 0.52], [-0.34, 0.53, -1.66]]}, {"site": "O4", "mean": -1.11, "tensor": [[-0.94, 0.03, 0.39], [-0.04, -1.06, -0.02], [0.26, -0.06, -1.33]]}, {"site": "O5", "mean": -1.13, "tensor": [[-1.24, 0.09, -0.62], [0.02, -1.0, 0.19], [-0.27, 0.08, -1.14]]}, {"site": "N1", "mean": -0.78, "tensor": [[-0.78, -0.32, 0.22], [-0.54, -0.93, 0.22], [0.17, 0.23, -0.61]]}, {"site": "N2", "mean": -0.77, "tensor": [[-0.49, 0.19, 0.16], [0.34, -1.15, -0.16], [0.05, -0.16, -0.66]]}, {"site": "N3", "mean": -1.03, "tensor": [[-1.28, -0.62, 0.24], [-1.11, -1.33, 0.45], [0.36, 0.32, -0.47]]}, {"site": "N4", "mean": 1.95, "tensor": [[0.58, 0.58, 1.05], [0.27, 2.67, -0.17], [0.93, -0.19, 2.6]]}, {"site": "N5", "mean": -1.03, "tensor": [[-0.65, 0.36, 0.07], [0.93, -2.0, -0.23], [0.17, -0.23, -0.44]]}, {"site": "H1", "mean": 0.23, "tensor": [[0.28, 0.02, -0.01], [0.1, 0.27, 0.03], [-0.08, 0, 0.13]]}, {"site": "H2", "mean": 0.16, "tensor": [[0.22, 0.09, -0.02], [0.07, 0.13, 0.02], [-0.07, 0.06, 0.12]]}, {"site": "H3", "mean": 0.24, "tensor": [[0.15, -0.02, -0.01], [-0.03, 0.24, 0], [-0.03, 0.01, 0.33]]}, {"site": "H4", "mean": 0.26, "tensor": [[0.25, -0.03, 0.09], [0.01, 0.19, -0.07], [0.06, -0.07, 0.35]]}, {"site": "H5", "mean": 0.29, "tensor": [[0.23, 0.11, 0.05], [0.08, 0.19, 0.11], [0.01, 0.1, 0.44]]}, {"site": "H6", "mean": 0.27, "tensor": [[0.2, -0.06, 0.05], [-0.09, 0.22, -0.12], [0.07, -0.04, 0.41]]}, {"site": "S", "mean": 3.65, "tensor": [[3.54, 0.2, 0.02], [0.29, 4.62, -0.23], [-0.27, -0.07, 2.79]]}], "infrared_active_frequencies_cm-1": [72, 75, 86, 92, 109, 111, 126, 127, 136, 140, 147, 177, 192, 199, 202, 233, 234, 250, 337, 365, 378, 385, 504, 574, 596, 627, 633, 662, 668, 705, 727, 757, 776, 827, 850, 852, 895, 929, 939, 948, 1001, 1014, 1064, 1068, 1086, 1129, 1131, 1179, 1182, 1223, 1269, 1279, 1305, 1316, 1318, 1372, 1375, 1444, 1459, 1486, 1505, 1564, 1569, 3223, 3233, 3243, 3259, 3267, 3272], "permittivity_that_each_adds": [0.02, 0.02, 0.17, 0.03, 0.05, 0.06, 0.1, 0.03, 0.01, 0.13, 0.02, 0.07, 0.13, 0.0, 0.01, 0.07, 0.03, 0.02, 0.0, 0.0, 0.0, 0.0, 0.0, 0.03, 0.05, 0.08, 0.02, 0.01, 0.0, 0.0, 0.0, 0.01, 0.01, 0.0, 0.01, 0.0, 0.0, 0.0, 0.01, 0.0, 0.0, 0.0, 0.01, 0.03, 0.01, 0.0, 0.0, 0.02, 0.0, 0.02, 0.0, 0.0, 0.0, 0.0, 0.04, 0.0, 0.0, 0.03, 0.01, 0.01, 0.0, 0.0, 0.0, 0.0, 0.0, 0.0, 0.0, 0.0, 0.0], "other_optical_frequencies_cm-1": [48, 69, 71, 84, 92, 102, 115, 119, 127, 133, 142, 147, 159, 184, 199, 229, 236, 247, 341, 360, 375, 386, 501, 572, 593, 630, 636, 661, 669, 704, 727, 757, 792, 827, 849, 853, 891, 927, 936, 946, 998, 1014, 1063, 1065, 1087, 1126, 1140, 1178, 1185, 1227, 1266, 1276, 1304, 1315, 1337, 1370, 1374, 1443, 1471, 1484, 1505, 1564, 1570, 3224, 3230, 3243, 3262, 3267, 3271], "highest_polar_longitudinal_frequency_cm-1": 3273}, "structure": {"cell": {"a": 6.534, "b": 8.744, "c": 9.95, "alpha": 64.37, "beta": 77.02, "gamma": 82.52}, "sites": [["Zn", "1a", 0, 0, 0], ["C", "2i", 0.0341, 0.3672, 0.7294], ["C", "2i", 0.1604, 0.5018, 0.6577], ["C", "2i", 0.163, 1.0003, 0.6709], ["C", "2i", 0.2664, 0.7831, 0.8574], ["C", "2i", 0.2701, 0.3131, 0.8686], ["C", "2i", 0.2847, 0.9034, 0.6057], ["O", "2i", 0.2851, 0.9183, 0.0902], ["O", "2i", 0.3224, 0.0732, 0.2052], ["O", "2i", 0.3487, 0.7985, 0.3193], ["O", "2i", 0.3911, 0.3513, 0.4344], ["O", "2i", 0.4047, 0.4773, 0.1538], ["N", "2i", 0.1048, 0.2512, 0.859], ["N", "2i", 0.1526, 0.9243, 0.8263], ["N", "2i", 0.3106, 0.4666, 0.7474], ["N", "2i", 0.319, 0.9314, 0.2064], ["N", "2i", 0.352, 0.7649, 0.7263], ["H", "2i", 0.1042, 0.6551, 0.3008], ["H", "2i", 0.0844, 0.1208, 0.6159], ["H", "2i", 0.1649, 0.6148, 0.5534], ["H", "2i", 0.2956, 0.6934, 0.9674], ["H", "2i", 0.3303, 0.9152, 0.4904], ["H", "2i", 0.3626, 0.2546, 0.9567], ["S", "2i", 0.4985, 0.5971, 0.717]], "relaxed_in": "r²SCAN+rVV10", "starting_structure": "a measured one from the Crystallography Open Database"}, "ground_state": {"method": "r²SCAN+rVV10", "program": "dft", "energy_above_hull_meV_per_atom": 444, "magnetic_order": "none"}, "notes_on_the_results": {"notes": ["Of the 1.40 that the ions add to the mean permittivity, 0.17 comes from the vibration at 86 cm⁻¹ (kinetic energy 64% O and 19% N), 0.13 from that at 140 cm⁻¹ (64% O and 17% N) and 0.13 from that at 192 cm⁻¹ (36% N, 35% Zn and 18% C). The polar vibrations' mean frequency, weighted by what each adds and taken over inverse squares, is 150 cm⁻¹. That leaves out those under 86 cm⁻¹, which together add only 0.04.", "The lowest optical vibration's kinetic energy is 40% O, 23% C, 22% N and 13% S, and the highest one's 91% H.", "The structure's symmetry forbids piezoelectricity."], "on_the_method": {"known_error": "In our tests against measurements, in r²SCAN, electronic permittivities of main-group and closed-shell compounds were typically 4% too high (65 crystals), and static ones under 20 were 4% off (85, mostly measured at room temperature), but no tested crystal was molecular or hydrogen-bonded."}}, "run_times": {"this_property": ["r²SCAN+rVV10 finite-difference Γ-point phonons with their ground state (47 atoms, 24 k-points): 22 min on 16 vCPUs (Intel Xeon).", "r²SCAN DFPT permittivity and Born charges with their ground state (47 atoms, 24 k-points, further k-points of its own for the field's response): 32 s on 16 vCPUs (Intel Xeon).", "Together these used 6.1 vCPU-hours."]}}